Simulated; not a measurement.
{"series": "Ions by the loss of X from Ir(O)X, in the gas", "what_changes": "the ligand X", "about": "These values are gathered from the members' own records, and the series may have further members that aren't given here. A pair of members is compared in the methods that have both. The methods disagree on it if two put it in opposite orders, each by more than any stated margin, and it's otherwise too close to tell if one is within that margin. Signs are counted likewise. A percentage is null where the mean size is within the margin. Agreement between methods doesn't show that they're right.", "quantities": [{"quantity": "the threshold at 0 K of dissociative attachment, with the electron on what is lost, in eV", "methods_and_checks": ["A threshold is the least energy that an electron has to bring for the parts at rest, with no barrier or resonance calculated, and a negative one means that the step gives out energy. Single points in PySCF, in a triple-zeta basis with diffuse functions (quadruple zeta for CCSD(T)), on ωB97X-D3(BJ) structures, with a shared spin–orbit shift and, unless the value is vertical, zero-point energy. A member may never have been made. Each ion has the lowest form that any start reached. Other isomers weren't searched for, and may lie lower. Thresholds of attachment aren't checked against measurements."], "members": [{"member": "e⁻ + Ir(O)H → IrO + H⁻ (X = H)", "note": "The methods disagree on the spin of IrO: the doublet is lower in r²SCAN-D4, by up to 0.04 eV. The relaxed IrO is taken as the quartet in every method.", "ωB97M-V": 2.21, "PBE0-D3(BJ)": 2.42, "r²SCAN-D4": 2.65, "B2GP-PLYP-D3(BJ)": 2.49, "CCSD(T)": 2.41}, {"member": "e⁻ + IrOF → IrO + F⁻ (X = F)", "note": "The methods disagree on the spin of IrO: the doublet is lower in r²SCAN-D4, by up to 0.04 eV. The relaxed IrO is taken as the quartet in every method. ωB97M-V is 0.38 eV from CCSD(T) for this value, so the main value is unsure.", "ωB97M-V": 1.8, "PBE0-D3(BJ)": 1.78, "r²SCAN-D4": 2.14, "B2GP-PLYP-D3(BJ)": 2.0, "CCSD(T)": 2.18}, {"member": "e⁻ + IrOCl → IrO + Cl⁻ (X = Cl)", "note": "The methods disagree on the spin of IrO: the doublet is lower in r²SCAN-D4, by up to 0.04 eV. The relaxed IrO is taken as the quartet in every method. ωB97M-V is 0.39 eV from CCSD(T) for this value, so the main value is unsure. Its own record has more doubts.", "ωB97M-V": 0.41, "PBE0-D3(BJ)": 0.47, "r²SCAN-D4": 0.75, "B2GP-PLYP-D3(BJ)": 0.75, "CCSD(T)": 0.8}, {"member": "e⁻ + IrOBr → IrO + Br⁻ (X = Br)", "note": "The methods disagree on the spin of IrO: the doublet is lower in r²SCAN-D4, by up to 0.04 eV. The relaxed IrO is taken as the quartet in every method. ωB97M-V is 0.36 eV from CCSD(T) for this value, so the main value is unsure. Its own record has more doubts.", "ωB97M-V": 0.08, "PBE0-D3(BJ)": 0.16, "r²SCAN-D4": 0.44, "B2GP-PLYP-D3(BJ)": 0.46, "CCSD(T)": 0.44}, {"member": "e⁻ + IrOI → IrO + I⁻ (X = I)", "note": "The methods disagree on the spin of IrOI: the triplet is lower in PBE0-D3(BJ), by up to 0.02 eV. The relaxed IrOI is taken as the singlet in every method. The methods disagree on the spin of IrO: the doublet is lower in r²SCAN-D4, by up to 0.04 eV. The relaxed IrO is taken as the quartet in every method. Its own record has more doubts.", "ωB97M-V": -0.3, "PBE0-D3(BJ)": -0.16, "r²SCAN-D4": 0.09, "B2GP-PLYP-D3(BJ)": -0.02, "CCSD(T)": 0.04}, {"member": "e⁻ + IrO(OH) → IrO + OH⁻ (X = OH, hydroxo)", "note": "The methods disagree on the spin of IrO: the doublet is lower in r²SCAN-D4, by up to 0.04 eV. The relaxed IrO is taken as the quartet in every method.", "ωB97M-V": 2.67, "PBE0-D3(BJ)": 2.74, "r²SCAN-D4": 3.04, "B2GP-PLYP-D3(BJ)": 2.93, "CCSD(T)": 3.0}], "agreement": {"margin": 0.05, "all methods": {"on_each_member's_sign": {"agree": 5, "disagree": 1}, "on_each_pair's_order": {"agree": 15, "disagree": 0}}, "PBE0-D3(BJ) against ωB97M-V": {"on_each_member's_sign": {"agree": 6, "disagree": 0}, "on_each_pair's_order": {"agree": 15, "disagree": 0}, "mean_difference": 0.09, "mean_absolute_difference_as_percent_of_the_mean_size": 7.8, "mean_absolute_difference_in_changes_between_members_as_percent_of_their_mean_size": 6.2}, "r²SCAN-D4 against ωB97M-V": {"on_each_member's_sign": {"agree": 5, "disagree": 1}, "on_each_pair's_order": {"agree": 15, "disagree": 0}, "mean_difference": 0.373, "mean_absolute_difference_as_percent_of_the_mean_size": 30.0, "mean_absolute_difference_in_changes_between_members_as_percent_of_their_mean_size": 2.9}, "B2GP-PLYP-D3(BJ) against ωB97M-V": {"on_each_member's_sign": {"agree": 5, "disagree": 0, "too_close_to_tell": 1}, "on_each_pair's_order": {"agree": 15, "disagree": 0}, "mean_difference": 0.29, "mean_absolute_difference_as_percent_of_the_mean_size": 23.3, "mean_absolute_difference_in_changes_between_members_as_percent_of_their_mean_size": 5.0}, "CCSD(T) against ωB97M-V": {"on_each_member's_sign": {"agree": 5, "disagree": 0, "too_close_to_tell": 1}, "on_each_pair's_order": {"agree": 15, "disagree": 0}, "mean_difference": 0.333, "mean_absolute_difference_as_percent_of_the_mean_size": 26.8, "mean_absolute_difference_in_changes_between_members_as_percent_of_their_mean_size": 4.9}}}, {"quantity": "the threshold at 0 K of dissociative ionisation, in eV", "methods_and_checks": ["A threshold is the least energy that an electron has to bring for the parts at rest, with no barrier or resonance calculated, and a negative one means that the step gives out energy. Single points in PySCF, in a triple-zeta basis with diffuse functions (quadruple zeta for CCSD(T)), on ωB97X-D3(BJ) structures, with a shared spin–orbit shift and, unless the value is vertical, zero-point energy. A member may never have been made. Each ion has the lowest form that any start reached. Other isomers weren't searched for, and may lie lower. The check that follows covers only the members that are marked as within it. On 16 measured thresholds of dissociative ionisation (of halomethanes, three hydrides and three carbonyls), ωB97M-V is off by a mean of 0.25 eV (2.1%), which passes the limit of 3% that was set beforehand, as do its trends."], "members": [{"member": "e⁻ + Ir(O)H → IrO⁺ + H + 2 e⁻ (X = H)", "ωB97M-V": 12.33, "PBE0-D3(BJ)": 12.28, "r²SCAN-D4": 12.48, "B2GP-PLYP-D3(BJ)": 12.46, "CCSD(T)": 12.4}, {"member": "e⁻ + IrOF → IrO⁺ + F + 2 e⁻ (X = F)", "note": "CCSD(T) is unsure, since its triples move it by 0.70 eV for this value.", "ωB97M-V": 14.49, "PBE0-D3(BJ)": 14.28, "r²SCAN-D4": 14.58, "B2GP-PLYP-D3(BJ)": 14.81, "CCSD(T)": 14.78}, {"member": "e⁻ + IrOCl → IrO⁺ + Cl + 2 e⁻ (X = Cl)", "note": "CCSD(T) is unsure, since its triples move it by 0.67 eV for this value. In the reference determinant of CCSD(T), IrOCl is a mixture of spins (⟨S²⟩ is 0.26, against 0.00 for a pure singlet), which makes CCSD(T) less sure.", "ωB97M-V": 13.36, "PBE0-D3(BJ)": 13.27, "r²SCAN-D4": 13.46, "B2GP-PLYP-D3(BJ)": 13.72, "CCSD(T)": 13.59}, {"member": "e⁻ + IrOBr → IrO⁺ + Br + 2 e⁻ (X = Br)", "note": "CCSD(T) is unsure, since its triples move it by 0.65 eV for this value. In the reference determinant of CCSD(T), IrOBr is a mixture of spins (⟨S²⟩ is 0.41, against 0.00 for a pure singlet), which makes CCSD(T) less sure.", "ωB97M-V": 12.67, "PBE0-D3(BJ)": 12.7, "r²SCAN-D4": 12.91, "B2GP-PLYP-D3(BJ)": 13.16, "CCSD(T)": 12.97}, {"member": "e⁻ + IrOI → IrO⁺ + I + 2 e⁻ (X = I)", "note": "The methods disagree on the spin of IrOI: the triplet is lower in PBE0-D3(BJ), by up to 0.02 eV. The relaxed IrOI is taken as the singlet in every method. CCSD(T) is unsure, since its triples move it by 0.63 eV for this value. Its own record has more doubts.", "ωB97M-V": 11.99, "PBE0-D3(BJ)": 12.09, "r²SCAN-D4": 12.24, "B2GP-PLYP-D3(BJ)": 12.35, "CCSD(T)": 12.25}, {"member": "e⁻ + IrO(OH) → IrO⁺ + OH + 2 e⁻ (X = OH, hydroxo)", "note": "CCSD(T) is unsure, since its triples move it by 0.72 eV for this value.", "ωB97M-V": 13.74, "PBE0-D3(BJ)": 13.59, "r²SCAN-D4": 13.79, "B2GP-PLYP-D3(BJ)": 14.13, "CCSD(T)": 14.05}], "agreement": {"margin": 0.05, "all methods": {"on_each_member's_sign": {"agree": 6, "disagree": 0}, "on_each_pair's_order": {"agree": 15, "disagree": 0}}, "PBE0-D3(BJ) against ωB97M-V": {"on_each_member's_sign": {"agree": 6, "disagree": 0}, "on_each_pair's_order": {"agree": 15, "disagree": 0}, "mean_difference": -0.0617, "mean_absolute_difference_as_percent_of_the_mean_size": 0.8, "mean_absolute_difference_in_changes_between_members_as_percent_of_their_mean_size": 12.2}, "r²SCAN-D4 against ωB97M-V": {"on_each_member's_sign": {"agree": 6, "disagree": 0}, "on_each_pair's_order": {"agree": 15, "disagree": 0}, "mean_difference": 0.147, "mean_absolute_difference_as_percent_of_the_mean_size": 1.1, "mean_absolute_difference_in_changes_between_members_as_percent_of_their_mean_size": 8.6}, "B2GP-PLYP-D3(BJ) against ωB97M-V": {"on_each_member's_sign": {"agree": 6, "disagree": 0}, "on_each_pair's_order": {"agree": 15, "disagree": 0}, "mean_difference": 0.342, "mean_absolute_difference_as_percent_of_the_mean_size": 2.6, "mean_absolute_difference_in_changes_between_members_as_percent_of_their_mean_size": 11.5}, "CCSD(T) against ωB97M-V": {"on_each_member's_sign": {"agree": 6, "disagree": 0}, "on_each_pair's_order": {"agree": 15, "disagree": 0}, "mean_difference": 0.243, "mean_absolute_difference_as_percent_of_the_mean_size": 1.9, "mean_absolute_difference_in_changes_between_members_as_percent_of_their_mean_size": 8.3}}}, {"quantity": "the threshold at 0 K of dissociative attachment, with the electron on what remains, in eV", "methods_and_checks": ["A threshold is the least energy that an electron has to bring for the parts at rest, with no barrier or resonance calculated, and a negative one means that the step gives out energy. Single points in PySCF, in a triple-zeta basis with diffuse functions (quadruple zeta for CCSD(T)), on ωB97X-D3(BJ) structures, with a shared spin–orbit shift and, unless the value is vertical, zero-point energy. A member may never have been made. Each ion has the lowest form that any start reached. Other isomers weren't searched for, and may lie lower. Thresholds of attachment aren't checked against measurements."], "members": [{"member": "e⁻ + Ir(O)H → IrO⁻ + H (X = H)", "ωB97M-V": 1.08, "PBE0-D3(BJ)": 1.03, "r²SCAN-D4": 1.11, "B2GP-PLYP-D3(BJ)": 0.98, "CCSD(T)": 0.94}, {"member": "e⁻ + IrOF → IrO⁻ + F (X = F)", "ωB97M-V": 3.24, "PBE0-D3(BJ)": 3.03, "r²SCAN-D4": 3.21, "B2GP-PLYP-D3(BJ)": 3.33, "CCSD(T)": 3.33}, {"member": "e⁻ + IrOCl → IrO⁻ + Cl (X = Cl)", "note": "In the reference determinant of CCSD(T), IrOCl is a mixture of spins (⟨S²⟩ is 0.26, against 0.00 for a pure singlet), which makes CCSD(T) less sure.", "ωB97M-V": 2.11, "PBE0-D3(BJ)": 2.02, "r²SCAN-D4": 2.1, "B2GP-PLYP-D3(BJ)": 2.24, "CCSD(T)": 2.13}, {"member": "e⁻ + IrOBr → IrO⁻ + Br (X = Br)", "note": "In the reference determinant of CCSD(T), IrOBr is a mixture of spins (⟨S²⟩ is 0.41, against 0.00 for a pure singlet), which makes CCSD(T) less sure.", "ωB97M-V": 1.42, "PBE0-D3(BJ)": 1.46, "r²SCAN-D4": 1.55, "B2GP-PLYP-D3(BJ)": 1.68, "CCSD(T)": 1.51}, {"member": "e⁻ + IrOI → IrO⁻ + I (X = I)", "note": "The methods disagree on the spin of IrOI: the triplet is lower in PBE0-D3(BJ), by up to 0.02 eV. The relaxed IrOI is taken as the singlet in every method. In ωB97M-V, IrOI is a mixture of spins (⟨S²⟩ is 0.40, against 0.00 for a pure singlet), and no energy is corrected for that.", "ωB97M-V": 0.74, "PBE0-D3(BJ)": 0.84, "r²SCAN-D4": 0.88, "B2GP-PLYP-D3(BJ)": 0.87, "CCSD(T)": 0.79}, {"member": "e⁻ + IrO(OH) → IrO⁻ + OH (X = OH, hydroxo)", "ωB97M-V": 2.49, "PBE0-D3(BJ)": 2.34, "r²SCAN-D4": 2.43, "B2GP-PLYP-D3(BJ)": 2.65, "CCSD(T)": 2.59}], "agreement": {"margin": 0.05, "all methods": {"on_each_member's_sign": {"agree": 6, "disagree": 0}, "on_each_pair's_order": {"agree": 15, "disagree": 0}}, "PBE0-D3(BJ) against ωB97M-V": {"on_each_member's_sign": {"agree": 6, "disagree": 0}, "on_each_pair's_order": {"agree": 15, "disagree": 0}, "mean_difference": -0.06, "mean_absolute_difference_as_percent_of_the_mean_size": 5.8, "mean_absolute_difference_in_changes_between_members_as_percent_of_their_mean_size": 12.4}, "r²SCAN-D4 against ωB97M-V": {"on_each_member's_sign": {"agree": 6, "disagree": 0}, "on_each_pair's_order": {"agree": 15, "disagree": 0}, "mean_difference": 0.0333, "mean_absolute_difference_as_percent_of_the_mean_size": 3.6, "mean_absolute_difference_in_changes_between_members_as_percent_of_their_mean_size": 8.7}, "B2GP-PLYP-D3(BJ) against ωB97M-V": {"on_each_member's_sign": {"agree": 6, "disagree": 0}, "on_each_pair's_order": {"agree": 15, "disagree": 0}, "mean_difference": 0.112, "mean_absolute_difference_as_percent_of_the_mean_size": 7.9, "mean_absolute_difference_in_changes_between_members_as_percent_of_their_mean_size": 11.5}, "CCSD(T) against ωB97M-V": {"on_each_member's_sign": {"agree": 6, "disagree": 0}, "on_each_pair's_order": {"agree": 15, "disagree": 0}, "mean_difference": 0.035, "mean_absolute_difference_as_percent_of_the_mean_size": 4.4, "mean_absolute_difference_in_changes_between_members_as_percent_of_their_mean_size": 8.3}}}]}